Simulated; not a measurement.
{"formula": "CuScOS", "space_group": "R-3m", "property": "lattice thermal conductivity", "of": {"temperature_K": 600}, "method": {"name": "the phonons' Boltzmann equation with three-phonon, four-phonon and isotope scattering, and wave-like tunnelling between branches, on forces from r²SCAN", "program": "The DFT code, phono3py 4.13 and FourPhonon 1.3, with our own scripts for the force constants", "known_error": "In our tests near 300 K, some in PBEsol, crystals that were too anharmonic for this method or had imaginary modes came out at 0.3 to 4 times the measured value."}, "notes": ["The crystal is taken as perfectly ordered, and any mixing of its elements on one kind of site, as in a solid solution, would usually lower the conductivity, and greatly if their masses differ widely.", "Wavevectors q are in the reciprocal axes of the conventional cell.", "The remaining notes are on the crystal's structure and ground state.", "r²SCAN puts Cu's and Ag's filled d levels too high, so such a compound's gap is typically 0.6 to 1.1 eV too narrow, and can close."], "caution": "Some of these results are doubtful; see the notes after them.", "structure": {"cell": {"a": 3.626, "c": 28.661}, "sites": [["Cu", "6c", 0, 0, 0.1919], ["Sc", "6c", 0, 0, 0.3786], ["O", "6c", 0, 0, 0.3056], ["S", "6c", 0, 0, 0.1074]], "relaxed_in": "r²SCAN", "starting_structure": "a calculated one from the Alexandria database"}, "values": {"conductivity_W_per_m_K": null}, "ground_state": {"method": "r²SCAN", "program": "dft", "energy_above_hull_meV_per_atom": 50, "magnetic_order": "none"}, "notes_on_the_results": {"notes": ["The conductivity isn't settled, since at 600 K the calculated widths of its phonons are on average 12.9% of their frequencies, and we trust this perturbation theory only up to 8%. Without four-phonon scattering, whose calculated rates are unsure once they are so high, the mean width would be 8.3%. The fitted force constants give no imaginary phonon.", "The solution itself came to 1.49 W/(m K), as a mean over directions. That and the figures below may be far off, and count as no values. In our tests, crystals that were too anharmonic mostly came out at 0.4 to 0.9 times their measured conductivities, but CuI at 4 times. The force constants were fitted to the forces in 108 randomly displaced supercells, with Born charges found by perturbation theory with r²SCAN.", "By direction, the solution came to 1.57 W/(m K) in the plane of a and b, and 1.33 along c.", "The heat capacity is 2.93 MJ/(m³ K). In displacements as large as classical thermal motion's, the cubic forces are 25% of the harmonic ones. The strongest bonds set that figure, which says little of a loosely held atom. Over all the modes, most of which carry little heat, the phonons' widths are on average 12.9% of their frequencies, and would be 8.3% without four-phonon scattering. Four-phonon collisions make 23% of the scattering of those that carry the heat.", "Half of the heat is carried by phonons below 71 cm⁻¹, and nine tenths below 303, in a spectrum that reaches 640. Half is carried by free paths of over 4.7 nm, in modes that hold 0.80% of the heat capacity. Half is carried by phonons that are faster than 2.9 km/s, and half by those that live longer than 1.7 ps. These medians follow whichever modes still carry the heat, so more scattering can raise them.", "By frequency, in steps of 50 cm⁻¹ from zero, the shares of the heat are 31, 27, 8, 13, 5, 5, 3, 1 and 3%, with 4% above 450. By branch, counted from the lowest at each wavevector, the first 6 carry 18, 18, 19, 5, 4 and 1%, and the other 18 together 36%.", "These are the 8 modes with the largest shares of the heat on this mesh of 1,521 wavevectors, each with its number of equivalent wavevectors, its frequency, speed and lifetime, and their joint share: branch 1 at q = (1/13, 0, 0), ×6, 25 cm⁻¹, 2.9 km/s, 16 ps, 4.2%; branch 3 at q = (1/13, 0, 0), ×6, 51 cm⁻¹, 5.7 km/s, 4.1 ps, 4.1%; branch 3 at q = (0, 0, 1/3), ×2, 26 cm⁻¹, 6.7 km/s, 20 ps, 3.7%; branch 2 at q = (1/13, 0, 1/3), ×6, 33 cm⁻¹, 3.5 km/s, 9.2 ps, 2.9%; branch 1 at q = (1/13, 0, 1/3), ×6, 30 cm⁻¹, 3.2 km/s, 11 ps, 2.9%; branch 3 at q = (0, 1/13, 1/3), ×6, 59 cm⁻¹, 5.8 km/s, 2.8 ps, 2.4%; branch 2 at q = (1/13, 0, 0), ×6, 31 cm⁻¹, 3.8 km/s, 5.4 ps, 2.3%; branch 3 at q = (1/13, 0, 1/3), ×6, 57 cm⁻¹, 5.8 km/s, 2.6 ps, 2.2%. The modes nearest Γ also stand for the longer waves that the mesh misses, so their shares, and those of the lowest frequencies, depend on the mesh. The four-phonon rates are sampled at random, so the lifetime and share of a mode that is scattered mostly that way can be far off.", "It would be 27% higher without four-phonon scattering, the same with one isotope of each element, and the same by relaxation times, which treat every collision as resisting the flow. Tunnelling between modes gives 29% of it, or 0.44 W/(m K), which is left out of the shares of the heat above. Our own correction for the longest sound waves, which phono3py's mesh samples poorly, gives 8% of the conductivity. In grains of 100 nm, whose walls scatter every phonon, it is 1.36 W/(m K), or 91% as much. That includes 0.44 W/(m K) of tunnelling, which was calculated again with the walls' scattering added to the modes' widths. Of the heat in those grains, tunnelling aside, half is carried below 89 cm⁻¹ and nine tenths below 325, and the lowest three branches carry 49%. With tunnelling, the conductivity within such a grain is 1.45 W/(m K) along a, 1.45 along b and 1.18 along c. Tunnelling isn't calculated again for the mean values without four-phonon scattering and with one isotope of each element, but is held at 0.44 W/(m K).", "By the fitted force constants, the lowest optical mode at Γ is 104 cm⁻¹, moving the atoms mostly perpendicular to c, with 44% of its kinetic energy on Sc, 43% on Cu and 12% on O; and the lowest mode of the waves that double the cell, at q = (0, 0, 3/2), is 62 cm⁻¹, moving the atoms mostly perpendicular to c, with 77% of its kinetic energy on Cu and 21% on S. A mode can be low because its atoms are heavy, so these shares needn't show which atom is held most loosely.", "At 600 K its phonons are strongly damped. Heat then also shifts their frequencies, which is left out, and can change the value by a third or more.", "A separate calculation of its harmonic spectrum, by frozen waves, found no imaginary mode at its own wavevectors."]}, "run_times": {"this_property": ["Drawing of randomly displaced supercells: 2 s on 4 vCPUs (Intel Xeon).", "r²SCAN single point, 96 runs: from 11 s (24 atoms, 20 k-points) to 37 s (32 atoms, 20 k-points) on 4 vCPUs, summing to 40 min.", "r²SCAN single point, 16 runs: from 12 s (24 atoms, 48 k-points) to 24 s (40 atoms, 36 k-points) on 16 vCPUs (AMD EPYC), summing to 4.0 min.", "r²SCAN DFPT permittivity and Born charges with their ground state (8 atoms, 169 k-points, further k-points of its own for the field's response): 26 s on 16 vCPUs (AMD EPYC).", "phono3py and FourPhonon, phonon Boltzmann transport with three-phonon scattering and randomly sampled four-phonon processes, after a fit of force constants to given forces (8 atoms, 1,521 three-phonon q-points): 5.2 min on 16 vCPUs (AMD EPYC).", "Together these used 5.2 vCPU-hours."]}}